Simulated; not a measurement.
{"formula": "Ni14RhCu", "space_group": "Amm2", "property": "relaxed structure and formation energy", "method": {"name": "r²SCAN", "program": "dft", "known_error": "On magnetic metals in our tests, it missed measured formation enthalpies by 0.08 eV per atom and volumes by 2% on average. Its competing phases and elements may have used any of our builds. Put on one zero, their energies agreed within 0.13 meV per atom in nine of ten, but about one magnetic run in fifty ended in another state."}, "notes": ["A learned potential took the relaxation's first steps, and DFT finished it. No distortion of lower symmetry was looked for, except any that an order of spins or orbitals brings, so the crystal may be unstable against one.", "The hull is built from a list of measured and predicted phases of these elements, in the same method. Most of those were relaxed by a learned potential and then loosely by DFT, which in a few left the potential's cell as it was.", "In our tests the cohesive energies of 22 transition metals missed by 0.4 eV per atom on average, and a compound carries its elements' errors in proportion.", "The states at the Fermi level are averaged over about 0.1 eV.", "A label such as Ni1 counts that element's sites, in the structure's order.", "The formation energy is relative to ferromagnetic fcc Ni, fcc Rh and fcc Cu.", "Our list of phases has no other structure of this formula, so none was compared.", "r²SCAN can give a metal moments that are too large, or that the real one lacks, and can choose the wrong order."], "values": {"formation_energy_eV_per_atom": 0.035, "energy_above_hull_meV_per_atom": 35, "cohesive_energy_eV_per_atom": 4.62, "band_gap_eV": 0.0, "states_at_fermi_level_per_eV_per_atom": 1.2, "unenhanced_sommerfeld_coefficient_mJ_per_K2_per_mol_of_atoms": 2.82, "density_g_per_cm3": 9.44, "volume_Å3_per_atom": 10.86, "magnetic_order": "ferromagnetic", "kind_of_order_is_decided_in_this_method": true, "net_moment_μB_per_formula_unit": 10.86, "dimensions_of_bonding": 3, "is_polar": true, "nearest_neighbours_Å": {"Ni–Ni": 2.45, "Ni–Cu": 2.48, "Rh–Cu": 2.48}, "neighbours": {"Ni1, Ni2 and Ni5": "12 Ni at 2.45 to 2.49 Å [anticuboctahedron]", "Ni3": "11 Ni at 2.46 to 2.51 Å and 1 Rh at 2.51 Å [cuboctahedron]", "Ni4": "11 Ni at 2.47 to 2.50 Å and 1 Cu at 2.50 Å [cuboctahedron]", "Ni6": "8 Ni (1 at 2.47, 5 at 2.50 and 2 at 2.51 Å), 2 Cu at 2.48 and 2.49 Å and 2 Rh at 2.48 and 2.49 Å [anticuboctahedron]", "Ni7": "10 Ni at 2.45 to 2.51 Å, 1 Cu at 2.52 Å and 1 Rh at 2.52 Å [cuboctahedron]", "Rh": "2 Cu at 2.48 Å and 10 Ni at 2.48 to 2.52 Å [anticuboctahedron]", "Cu": "10 Ni at 2.48 to 2.52 Å and 2 Rh at 2.48 Å [anticuboctahedron]"}, "lowest_mixture_of_other_formulas": [{"formula": "Ni", "share_of_atoms": 0.625}, {"formula": "Ni4Rh", "space_group": "I4/m", "share_of_atoms": 0.312, "formation_energy_eV_per_atom": -0.002, "structure_is_from": "Alexandria"}, {"formula": "Cu", "share_of_atoms": 0.062}], "energy_above_that_mixture_meV_per_atom": 35}, "structure": {"cell": {"a": 8.123, "b": 4.965, "c": 8.616}, "sites": [["Ni", "2a", 0, 0, 0], ["Ni", "2a", 0, 0, 0.5005], ["Ni", "4c", 0.2472, 0, 0.1651], ["Ni", "4c", 0.2484, 0, 0.666], ["Ni", "4d", 0, 0.2505, 0.7492], ["Ni", "4e", 0.5, 0.2483, 0.082], ["Ni", "8f", 0.2454, 0.2485, 0.9172], ["Rh", "2b", 0.5, 0, 0.3323], ["Cu", "2b", 0.5, 0, 0.8325]], "relaxed_in": "r²SCAN", "before_relaxation": {"source": "a calculated one from the Alexandria database", "space_group": "Amm2", "cell": {"a": 8.209, "b": 5.025, "c": 8.717}, "sites": [["Ni", "2a", 0, 0, 0], ["Ni", "2a", 0, 0, 0.5003], ["Ni", "4c", 0.2471, 0, 0.1651], ["Ni", "4c", 0.2482, 0, 0.6655], ["Ni", "4d", 0, 0.2498, 0.7495], ["Ni", "4e", 0.5, 0.2484, 0.0825], ["Ni", "8f", 0.2452, 0.2492, 0.9172], ["Rh", "2b", 0.5, 0, 0.3329], ["Cu", "2b", 0.5, 0, 0.833]]}}, "run_times": {"relaxation_and_ground_state": ["The learned potential PET-OMat, first guess at the structure, which DFT may not use (16 atoms): 8 s on 4 vCPUs (Intel Xeon).", "r²SCAN single point, 2 runs (16 atoms): 53 s (48 k-points, spin-polarised) and 57 s (256 k-points, light settings) on 4 vCPUs (Intel Xeon).", "r²SCAN single point, 14 runs (16 atoms): from 17 s to 85 s (both of those: 256 k-points, spin-polarised, light settings) on 16 vCPUs, summing to 9.2 min.", "r²SCAN relaxation, 2 runs (16 atoms, 256 k-points, 5 steps): 36 s and 79 s (spin-polarised) on 16 vCPUs (Intel Xeon).", "r²SCAN single point with band energies (16 atoms, 1,296 k-points, bands at 223 k-points, spin-polarised): 1.7 min on 16 vCPUs (AMD EPYC).", "Together these used 3.6 vCPU-hours."]}}